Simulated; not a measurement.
{"formula": "Ca2ZnSi2", "space_group": "C2/m", "property": "Bader charges", "method": {"name": "r²SCAN, with Bader's analysis of the density", "program": "our DFT code", "known_error": "In our tests on over 100 crystals, our DFT code's and VASP's mean charges of an element differed by 0.01 e in the median, and by about 0.3 e at most, in perchlorates, where our DFT code's match a calculation with all the electrons."}, "notes": ["Sites are numbered by element in the order of the structure's list, and are given only where an element's atoms differ by 0.05 e or more.", "A Bader charge is not an oxidation state: in a salt it's usually smaller, and in an alloy it also counts how the atoms share the space.", "Our own script averages the atoms' charges, and gives any maximum of the density on a bond between two like atoms of a non-metal or metalloid to those atoms.", "Electrons between the atoms, as in an electride, count as an atom's unless the density has a maximum there."], "caution": "The crystal's structure or ground state is in some doubt; see the notes after the results.", "structure": {"cell": {"a": 10.98, "b": 4.251, "c": 10.58, "beta": 116.2}, "sites": [["Ca", "4i", 0.1043, 0, 0.4053], ["Ca", "4i", 0.2879, 0, 0.846], ["Zn", "4i", 0.4378, 0, 0.1842], ["Si", "4i", 0.0382, 0, 0.9126], ["Si", "4i", 0.3915, 0, 0.3929]], "relaxed_in": "r²SCAN", "starting_structure": "a calculated one from the Alexandria database"}, "values": {"mean_charges_e": {"Ca": 1.37, "Zn": -0.4, "Si": -1.17}, "charges_of_unlike_sites_e": {"Ca1": 1.34, "Ca2": 1.4, "Si1": -0.96, "Si2": -1.38}, "mean_basin_volumes_Å3": {"Ca": 14.7, "Zn": 21.3, "Si": 30.1}}, "ground_state": {"method": "r²SCAN", "program": "our DFT code", "energy_above_hull_meV_per_atom": 57, "magnetic_order": "ferromagnetic"}, "notes_on_the_results": {"notes": ["The remaining notes are on the crystal's structure and ground state.", "DFT often gives a metal weak moments that the real one lacks, so this one's may not be real."]}, "run_times": {"this_property": ["Our DFT code, r²SCAN single point with Bader charges (10 atoms, 480 k-points, spin-polarised): 51 s on 16 vCPUs (AMD EPYC)."]}}